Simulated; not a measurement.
{"property": "how strain changes a hop's barrier", "host": "fcc Au", "formula": "Au", "defect": "Ru on a site of Au paired with a vacancy of Au", "symbol": "Ru_Au–v_Au", "method": "Plane-wave PAW DFT, in a supercell of 108 sites with 4×4×4 k-points, Methfessel–Paxton smearing of 0.2 eV and the defect's own symmetry, at 0 K and without vibrations, dispersion or spin–orbit coupling. The starts are the lowest form and the highest saddle of the lowest path for long-range travel that a search with elastic bands had found in r²SCAN, without strain and with an older build. That path keeps the vacancy within 4.2 Å of the guest. PBEsol relaxed the atoms to 0.005 eV/Å without strain, and to 0.01 at each strain of the series. The saddle, to twice those forces, came from a minimum-mode search on 2×2×2 k-points that tested its curvature and order once but not its ends, and was mostly followed by relaxations across that mode and our own Newton steps along it. r²SCAN and RPBE each moved the atoms again, without strain. Each method has its own lattice and elastic constants, and its cutoff's middle is 390 eV in PBEsol, 450 eV in r²SCAN and 390 eV in RPBE. Each relaxed cell was searched for lower electronic states of that symmetry. A strained one starts from the unstrained structure and magnetic order, so another form may come lower under strain. Dipoles come from the stress less the perfect supercell's, averaged over the defect's own symmetry.", "known_error": "This kind missed its check against measurements. The main methods missed five measured migration volumes, all small and four of them in metals, by 93% of their mean size on average, and one in its sign. PBEsol came within 15% on average of ten activation volumes of diffusion in Cu, Ag, Au and Al, but those are mostly the vacancy's formation. Five interstitials' anisotropies at rest in bcc metals came within 4% on average, though four were measured only as one range. No compound or saddle's anisotropy was checked. The k-mesh suits the barrier and the migration volume, in which its error mostly cancels, but is coarse for each state's own relaxation volume and dipole. ", "definitions": "Strain and stress are positive in tension. The conventional cell's a lies along x and its b in the plane of x and y, and tensors are listed as xx, yy, zz, yz, xz and xy. The elastic dipole is minus the formation energy's slope in the strain, with the atoms' chemical potentials fixed. The relaxation volume is that energy's slope in the pressure, where 1 Å³ is 6.24 meV/GPa. It's the crystal's change of volume at a fixed number of sites. An atom's listed neighbours are only its nearest, and may leave out bonds that are over about a tenth longer. So these volumes and the series leave out the new site that a vacancy's atom may take elsewhere, which its formation volume and enthalpy would include. The barrier is the saddle's energy over the lowest form's, which needn't lie beside it, and leaves out the defect's formation. The migration dipole is the saddle's less the mean over the lowest form's orientations, and a positive migration volume means that pressure raises the barrier. Under biaxial strain the crystal is a film on the named plane with a free face, and under uniaxial stress a bar along the named direction with free sides, both by linear elasticity. Slopes are for the printed orientation under each equivalent plane or direction. The series takes at each sign the one that lowers the energy most, as if the defect could turn, and does so for the form and the saddle separately, so it gives the easiest copy of this hop, which needn't be enough for long-range travel. The barrier's slopes hold only while a strain splits the lowest form's orientations by less than kT.", "notes": ["Another form lay within 0.15 eV of the lowest, and could fall below it under strain.", "At a biaxial strain of -2% in PBEsol, the lowest form may have changed its form, as its energy is 16 meV lower than the stresses account for.", "In PBEsol the search for lower electronic states lowered the saddle by 0.15 eV, and the values are for that lower state."], "host_crystal": {"space_group": "Fm-3m", "a_b_c_Å": {"PBEsol": [4.083, 4.083, 4.083], "r²SCAN": [4.124, 4.124, 4.124], "RPBE": [4.198, 4.198, 4.198]}, "volume_per_atom_Å3": {"PBEsol": 17.01, "r²SCAN": 17.54, "RPBE": 18.5}, "bulk_modulus_GPa": {"PBEsol": 175, "r²SCAN": 154, "RPBE": 121}, "elastic_constants_in_PBEsol_GPa": {"C11": 193, "C12": 166, "C44": 34}}, "lowest_form": {"structure_in_PBEsol": {"point_group_within_0.04_Å": "4mm", "in_words": "One Ru has 12 Au at 2.83 to 2.86 Å, and lies on a site of Au, which in the perfect crystal has 12 neighbours at a mean 2.89 Å. A site of Au, which in the perfect crystal has 12 neighbours at a mean 2.89 Å, is empty, with 12 Au at 2.82 to 2.84 Å from its middle.", "nearest_atoms_Å": ["Ru 2.03 0.00 0.00", "Au -2.01 1.99 1.99", "Au -2.01 -1.99 1.99", "Au -2.01 1.99 -1.99", "Au -2.01 -1.99 -1.99", "Au 0.01 1.98 0.00", "Au 0.01 0.00 1.98", "Au 2.04 2.00 2.00", "Au -4.03 2.00 0.00", "Au -4.03 0.00 2.00", "Au 0.01 -1.98 0.00", "Au 2.04 -2.00 2.00", "Au 0.01 0.00 -1.98", "Au 2.04 2.00 -2.00", "Au -4.03 -2.00 0.00", "Au -4.03 0.00 -2.00", "Au 2.04 -2.00 -2.00", "Au 4.06 2.01 0.00", "Au 4.06 0.00 2.01", "Au 4.06 -2.01 0.00"]}, "change_in_the_cell's_moment_μB": {"PBEsol": 0.0, "r²SCAN": 2.1, "RPBE": 1.4}, "guest's_moment_μB": {"PBEsol": 0.0, "r²SCAN": 1.9, "RPBE": 1.2}, "Bader_charges_and_volumes_in_PBEsol": "Ru +0.33 e and 14.9 Å³", "elastic_dipole_eV": {"PBEsol": [-11.6, -11.5, -11.5, 0.0, 0.0, 0.0], "r²SCAN": [-10.1, -9.8, -9.8, 0.0, 0.0, 0.0], "RPBE": [-9.1, -8.9, -8.9, 0.0, 0.0, 0.0]}, "relaxation_volume_Å3": {"PBEsol": -10.5, "r²SCAN": -10.3, "RPBE": -11.9}}, "saddle": {"structure_in_PBEsol": {"point_group_within_0.04_Å": "mmm", "in_words": "One Ru lies between the sites, with 4 Au at 2.65 Å. A site of Au, which in the perfect crystal has 12 neighbours at a mean 2.89 Å, is empty, with 7 Au at 2.66 to 2.85 Å and 4 Au at 3.01 to 3.02 Å from its middle. A second has the same distances. The largest moments, in μB, are 1.88 on Ru.", "nearest_atoms_Å": ["Ru 0.00 0.00 0.00", "Au 1.03 -1.03 2.21", "Au -1.03 1.03 2.21", "Au 1.03 -1.03 -2.21", "Au -1.03 1.03 -2.21", "Au -2.87 0.89 0.00", "Au -0.89 2.87 0.00", "Au 2.87 -0.89 0.00", "Au 0.89 -2.87 0.00", "Au 3.00 3.00 0.00", "Au -3.00 -3.00 0.00", "Au -3.01 -1.02 2.03", "Au 1.02 3.01 2.03", "Au 3.01 1.02 2.03", "Au -1.02 -3.01 2.03", "Au -3.01 -1.02 -2.03", "Au 1.02 3.01 -2.03", "Au 3.01 1.02 -2.03", "Au -1.02 -3.01 -2.03"]}, "change_in_the_cell's_moment_μB": {"PBEsol": 2.1, "r²SCAN": 2.5, "RPBE": 2.5}, "guest's_moment_μB": {"PBEsol": 1.9, "r²SCAN": 2.3, "RPBE": 2.2}, "Bader_charges_and_volumes_in_PBEsol": "Ru +0.44 e and 17.8 Å³", "elastic_dipole_eV": {"PBEsol": [-8.9, -8.9, -2.0, 0.0, 0.0, 0.4], "r²SCAN": [-8.0, -8.0, -1.9, 0.0, 0.0, 0.1], "RPBE": [-6.6, -6.6, -1.0, 0.0, 0.0, 0.2]}, "relaxation_volume_Å3": {"PBEsol": -6.0, "r²SCAN": -6.2, "RPBE": -6.3}}, "hop": {"largest_moves_between_its_ends": "Ru by (2.1, 2.1, 0.0) Å", "barrier_eV": {"PBEsol": 1.61, "r²SCAN": 1.09, "RPBE": 1.18}, "migration_dipole_eV": {"PBEsol": [2.7, 2.7, 9.5, 0.0, 0.0, 0.4], "r²SCAN": [2.0, 2.0, 8.0, 0.0, 0.0, 0.1], "RPBE": [2.3, 2.3, 8.0, 0.0, 0.0, 0.2]}, "migration_volume_Å3": {"PBEsol": 4.5, "r²SCAN": 4.1, "RPBE": 5.6}, "slopes_of_the_barrier": {"meV_per_%_of_biaxial_strain": {"(1 1 1), (1 1 -1)": {"PBEsol": -24, "r²SCAN": -19, "RPBE": -21}, "(1 -1 -1), (1 -1 1)": {"PBEsol": -37, "r²SCAN": -23, "RPBE": -27}}, "meV_per_%_of_strain_under_uniaxial_stress": {"[1 0 0], [0 1 0]": {"PBEsol": 30, "r²SCAN": 27, "RPBE": 24}, "[0 0 1]": {"PBEsol": -70, "r²SCAN": -62, "RPBE": -58}}}, "classical_rates_with_an_assumed_prefactor_of_1e13_per_s": {"at_400_°C": {"log10_of_hops_per_s": {"PBEsol": 0.9, "r²SCAN": 4.8, "RPBE": 4.1}, "factor_at_1_GPa_of_pressure": {"PBEsol": 0.62, "r²SCAN": 0.64, "RPBE": 0.55}, "range_of_the_methods_in_decades": 3.9}}}, "agreement_of_the_methods": "Each of the defect's volumes and slopes has 3 methods. Of the 7 that aren't close to zero, they agree on every sign, and their range is a median 19% of the largest size.", "series_in_PBEsol": {"hydrostatic_pressure": {"volume_change_%": [-1.5, 0.0, 1.5], "pressure_GPa": [2.75, 0.0, -2.5], "lowest_form": {"mean_distance_from_Ru_to_its_12_nearest_Au_Å": [2.828, 2.84, 2.851], "mean_distance_from_an_empty_site_of_Au_to_its_neighbours_Å": [2.812, 2.829, 2.847]}, "saddle": {"mean_distance_from_Ru_to_its_4_nearest_Au_Å": [2.632, 2.645, 2.659], "mean_distance_from_an_empty_site_of_Au_to_its_neighbours_less_any_that_has_left_its_site_Å": [2.852, 2.867, 2.883]}, "barrier_eV": [1.688, 1.613, 1.54]}, "biaxial_strain_on_(1 1 1)_unless_another_is_named": {"strain_%": [-2.0, -1.0, 0.0, 1.0, 2.0], "stress_GPa": [-4.1, -1.83, 0.0, 1.45, 2.59], "volume_change_per_unit_strain": 0.62, "lowest_form": {"mean_distance_from_Ru_to_its_12_nearest_Au_Å": [2.828, 2.834, 2.84, 2.844, 2.848], "mean_distance_from_an_empty_site_of_Au_to_its_neighbours_Å": [2.812, 2.821, 2.829, 2.835, 2.84]}, "saddle": {"plane": ["(1 1 1)", "(1 1 1)", null, "(1 -1 -1)", "(1 -1 -1)"], "mean_distance_from_Ru_to_its_4_nearest_Au_Å": [2.633, 2.639, 2.645, 2.65, 2.654], "mean_distance_from_an_empty_site_of_Au_to_its_neighbours_less_any_that_has_left_its_site_Å": [2.852, 2.86, 2.867, 2.873, 2.878]}, "barrier_eV": [1.692, 1.652, 1.613, 1.596, 1.597]}, "uniaxial_stress_along_[1 0 0]_unless_another_is_named": {"strain_%": [-1.0, 0.0, 1.0], "stress_GPa": [-0.35, 0.0, 0.42], "volume_change_per_unit_strain": 0.07, "lowest_form": {"direction": ["[1 0 0]", null, "[0 1 0]"], "mean_distance_from_Ru_to_its_12_nearest_Au_Å": [2.838, 2.84, 2.84], "mean_distance_from_an_empty_site_of_Au_to_its_neighbours_Å": [2.828, 2.829, 2.83]}, "saddle": {"direction": ["[1 0 0]", null, "[0 0 1]"], "mean_distance_from_Ru_to_its_4_nearest_Au_Å": [2.648, 2.645, 2.652], "mean_distance_from_an_empty_site_of_Au_to_its_neighbours_less_any_that_has_left_its_site_Å": [2.867, 2.867, 2.868]}, "barrier_eV": [1.588, 1.613, 1.546]}}, "run_times": ["PBEsol relaxation and search for lower states of the perfect supercell, in the DFT code (108 atoms): 73 s on 32 vCPUs (AMD EPYC).", "PBEsol relaxation and search for lower states, in the DFT code, 2 runs (107 atoms): 575 to 1,256 s each on 32 vCPUs (AMD EPYC, Intel Xeon).", "PBEsol relaxations and searches for lower states under strain of the perfect supercell, in the DFT code, 6 runs (108 atoms): 198 to 465 s each on 32 vCPUs (AMD EPYC).", "PBEsol relaxations and searches for lower states under strain, in the DFT code, 3 runs (107 atoms): 833 to 5,959 s each on 32 vCPUs (AMD EPYC, Intel Xeon).", "PBEsol saddle search, in the DFT code (107 atoms): 772 s on 32 vCPUs (Intel Xeon).", "PBEsol saddle search and search for lower states, in the DFT code (107 atoms): 1,293 s on 32 vCPUs (Intel Xeon).", "PBEsol saddle searches and searches for lower states under strain, in the DFT code, 3 runs (107 atoms): 1,070 to 2,498 s each on 32 vCPUs (AMD EPYC, Intel Xeon).", "r²SCAN relaxation and search for lower states of the perfect supercell, in the DFT code (108 atoms): 88 s on 32 vCPUs (AMD EPYC).", "r²SCAN relaxation and search for lower states, in the DFT code (107 atoms): 931 s on 32 vCPUs (AMD EPYC).", "r²SCAN saddle search and search for lower states, in the DFT code (107 atoms): 862 s on 32 vCPUs (Intel Xeon).", "RPBE relaxation and search for lower states of the perfect supercell, in the DFT code (108 atoms): 39 s on 32 vCPUs (AMD EPYC).", "RPBE relaxation and search for lower states, in the DFT code (107 atoms): 536 s on 32 vCPUs (Intel Xeon).", "RPBE saddle search and search for lower states, in the DFT code (107 atoms): 305 s on 32 vCPUs (AMD EPYC)."]}